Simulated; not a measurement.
{"formula": "La2YIn3Te6", "space_group": "C2/m", "property": "effective masses", "method": {"name": "r²SCAN+rVV10 without spin–orbit coupling or phonons, as the bare bands' conductivity masses, averaged over each edge's carriers at 300 K", "program": "The DFT code and BoltzTraP2 26.3.1", "known_error": "In our tests against HSE06 with spin–orbit coupling, r²SCAN's mean masses were 8% off for the electrons of 12 semiconductors and 13% off for the holes of nine, which were mostly too light."}, "notes": ["A carrier's mass is the harmonic mean over directions.", "The distance to the next band is the least at one k-point, among the states within 0.1 eV of the edge.", "Spin–orbit coupling on its heavy atoms can change the masses markedly.", "Coordinates of k are in the reciprocal axes of the conventional cell."], "caution": "The crystal's structure or ground state is in some doubt; see the notes after the results.", "structure": {"cell": {"a": 7.831, "b": 13.547, "c": 8.423, "beta": 108.02}, "sites": [["La", "4g", 0, 0.3336, 0], ["Y", "2a", 0, 0, 0], ["In", "2d", 0, 0.5, 0.5], ["In", "4h", 0, 0.1684, 0.5], ["Te", "4i", 0.2449, 0, 0.7694], ["Te", "8j", 0.2364, 0.1609, 0.2265]], "relaxed_in": "r²SCAN+rVV10", "starting_structure": "a calculated one from the Alexandria database"}, "values": {"electron_mass_mₑ": 0.7, "electron_masses_by_direction_mₑ": {"along a": 0.44, "along b": 0.68, "normal to the ab plane": 1.9}, "electron_density_of_states_mass_mₑ": 1.9, "effective_density_of_conduction_states_at_300_K_per_cm3": 6.6e+19, "conduction_bottom_at": "zone-boundary point k = (0.5, 0.5, −0.5)", "distance_to_the_next_conduction_band_eV": 0.16, "hole_mass_mₑ": 0.21, "hole_masses_by_direction_mₑ": {"normal to the ab plane": 0.17, "along a": 0.23, "along b": 0.23}, "hole_density_of_states_mass_mₑ": 0.2, "effective_density_of_valence_states_at_300_K_per_cm3": 2.3e+18, "valence_top_at": "zone-boundary point k = (0, 0, 0.5)", "distance_to_the_next_valence_band_eV": 1.54}, "ground_state": {"method": "r²SCAN+rVV10", "program": "dft", "energy_above_hull_meV_per_atom": 84, "magnetic_order": "none"}, "notes_on_the_results": {"notes": ["The remaining notes are on the crystal's structure and ground state.", "In r²SCAN+rVV10, a gap as narrow as this crystal's is often half the real one, or less."]}, "run_times": {"this_property": ["r²SCAN+rVV10 single point with band energies, 6 runs (12 atoms, 63 k-points): from 12 s (bands at 46 k-points) to 47 s (bands at 320 k-points) on 16 vCPUs (AMD EPYC), summing to 2.6 min.", "BoltzTraP2, band interpolation and Boltzmann transport (12 atoms, 4 bands, 686 irreducible k-points): 29 s on 4 vCPUs (AMD EPYC).", "Together these used 44 vCPU-minutes."]}}